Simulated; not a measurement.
{"formula": "La2ScRh4P3", "space_group": "P-4m2", "property": "optical response and colour of a metal", "method": {"name": "r²SCAN", "program": "dft", "known_error": "In our tests on 21 metals, its reflectance near 633 nm missed the measured one by 4 percentage points in the median, but by 19 to 28 in copper, TiN and AuAl₂, and in an earlier test by 38 in VN."}, "notes": ["The spectrum is that of independent particles, without local fields or spin–orbit coupling. The free electrons' damping isn't calculated, but taken as 0.1 eV. The transitions between bands are smeared by 0.1 eV, and their lifetimes, which would smooth peaks and dips, are left out.", "A reflectance is a flat surface's at normal incidence, and the colour is that of its mirror reflection in daylight. They and ε are means over polarisations. The film is free-standing and has that mean ε, and the sunlight is AM1.5G. The sphere is far smaller than the wavelength, and a value for a range is a mean over photon energy. The dip is the lowest clear local minimum from 390 to 750 nm, and its place is only rough.", "r²SCAN misplaces the f levels of La, so the transitions from or to them are unreliable.", "The lowest plasmon is taken as the first energy at which ε₁ rises through zero with an ε₂ under 2, or under 5 if that zero is sharp. The strongest peak of energy loss can lie far higher. Over 8 eV ε₁ often grazes zero, so the plasmon can be many eV wide, and another zero could have counted. Its energy hasn't been tested against measurement."], "structure": {"cell": {"a": 4.037, "c": 10.85}, "sites": [["La", "2g", 0, 0.5, 0.2648], ["Sc", "1a", 0, 0, 0], ["Rh", "1c", 0.5, 0.5, 0.5], ["Rh", "1d", 0, 0, 0.5], ["Rh", "2g", 0, 0.5, 0.848], ["P", "1b", 0.5, 0.5, 0], ["P", "2g", 0, 0.5, 0.6265]], "relaxed_in": "r²SCAN", "starting_structure": "a calculated one from the Alexandria database"}, "values": {"unscreened_plasma_energy_of_free_electrons_eV": 2.12, "least_unscreened_plasma_energy_over_polarisations_eV": 1.66, "polarisation_of_plasmon_and_onset": "across c", "lowest_plasmon_eV": 15.44, "interband_onset_eV": null, "reflectance_percent": {"450 nm": 49, "550 nm": 44, "633 nm": 43, "650 nm": 43}, "permittivity_at_633_nm": {"ε1": 10, "ε2": 15}, "dip_in_reflectance": {"wavelength_nm": 520, "reflectance_percent": 43}, "interband_ε2": {"0.5 eV": 30, "0.75 eV": 26, "1 eV": 29, "1.25 eV": 21, "1.5 eV": 15, "2 eV": 15, "3 eV": 16, "5 eV": 9.5}, "colour_CIELAB": {"L*": 72, "a*": 2, "b*": -4, "C*": 5}, "sunlight_absorbed_by_an_opaque_piece_percent": 52, "daylight_through_a_10_nm_film_percent": 28, "width_of_hyperbolic_range_eV": 0.0, "absorption_of_a_small_sphere_in_water_um2_per_um3": {"400 to 700 nm": 10, "700 to 1350 nm": 5.3}, "mean_interband_ε2_from_800_to_2500_nm": 24}, "ground_state": {"method": "r²SCAN", "program": "dft", "energy_above_hull_meV_per_atom": 88, "magnetic_order": "none"}, "notes_on_the_results": {"notes": ["The free electrons' plasma energy is 2.12 eV (2.3 across c and 1.7 along c). The plasmon is given for light polarised across c, where the crystal conducts best. That polarisation's ε₁ first rises through zero at 0.41 eV, but with an ε₂ of 41 that is too damped to count as a plasmon. The lowest zero that is sharp, or has little loss, is the plasmon at 15.44 eV.", "Up to 8 eV, the mean ε₂ of the transitions between bands has a local peak of 19 at 2.8 eV. For light polarised across c, the ε₂ of the transitions between bands is already over 1 at 0.3 eV, the lowest energy that is looked at, so no onset is given. A clear window, in which it stays under 1 just above the plasmon, is looked for only where the plasmon lies under 5 eV.", "At 633 nm, depending on the polarisation, it reflects 40% across c and 50% along c, a contrast of 10 points.", "The absorption of a small sphere of it in water has no strong, clear peak between 0.5 and 5 eV, but rises to 43 μm² per μm³ by 5 eV. The sphere's plasmon needs ε₁ near −3.5 and a small ε₂.", "From 6.57 eV to 7.04 eV, ε₁ is negative for one polarisation and positive for another, and that is the widest of several such stretches. But to count as hyperbolic it has to be larger in size than ε₂ in both, and no such range is 0.05 eV wide. Within that stretch it comes nearest at 6.84 eV, where ε is 0.41 + 6.8i across c and −1.1 + 7.4i along c."]}, "run_times": {"this_property": ["r²SCAN single point with independent-particle optics (10 atoms, 324 k-points, 162-point k-mesh for the optics, 161 bands, k·p interpolation between the k-points): 2.8 min on 4 vCPUs (Intel Xeon)."]}}